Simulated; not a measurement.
{"material": "Pm-3n Nb₃Au(100) on Fd-3m ZrW₂(100)", "family": "joints between two conductors", "design": {"substrate": "ZrW2", "film": "Nb3Au", "fit": 1}, "method": "One abrupt interface between two stoichiometric slabs in vacuum, at 0 K, with the film strained to the substrate. Indices are on the axes of each space group's standard setting. Each crystal was relaxed beforehand in r²SCAN+rVV10 in VASP. The learned potential PET-MAD ranked its faces and endings, and with D3 chose the arrangement, and but for magnetic metals and some other magnets set the film's thinning and inner displacements and each slab's far face, which DFT holds as they are. r²SCAN+rVV10 in our DFT code (PAW, 480 eV, dipole correction) relaxed up to 6 Å on each side of the interface, and the same atoms of each slab alone, for up to three pairs of endings. The values are those of the pair with the highest work of separation less the cost of its two cuts, which is the potential's less what the bare slabs gain in DFT.", "check_against_measurements": {"summary": "The works were compared with published values for 30 pairs. The 6 pairs of solid elements, whose values rest on estimated surface energies, were 0.27 J/m² off (root mean square), but the 24 of a metal on a carbide, nitride or boride, mostly measured as liquid drops and then raised by 28% (the median by which the solid metals' calculated surface energies exceed their liquids' measured surface tensions), were 1.3 J/m² too high on average, and their differences hardly beat predicting none (1.15 against 1.26 J/m²). The work functions of 41 faces, nearly all of elements, were 0.31 eV off, and 0.11 eV too low on average. Works between other compounds, and the distance, are unchecked. About a fifth of the library was added after this comparison: most of its magnets, ordered alloys and semimetals, every crystal of over 24 atoms, and those with Pr, Nd or a noble gas.", "properties": {"work of separation": {"bar": "missed, with an error in a change of 1.18 J/m², against a bar of 0.45 and 1.44 for predicting no change", "least_change_taken_as_resolved": "1.45 J/m²"}, "contact potential": {"bar": "missed, with an error in a change of 0.41 eV, against a bar of 0.30 and 0.82 for predicting no change", "least_change_taken_as_resolved": "0.45 eV"}}}, "warnings": ["Nothing tests how far the two crystals would react in time, or whether this interface could be grown. Other faces, endings or oxygen contents can give very different values."], "substrate": {"formula": "ZrW2", "space_group": "Fd-3m", "lattice_lengths_A": [7.607, 7.607, 7.607], "face": "(100)", "cells_in_the_ending": 1, "outer_planes_before_relaxing": "W₂, Zr at 1.0 Å, W₂ at 1.9 Å, Zr at 2.9 Å", "on_the_relaxed_bare_face": "each element's outermost atom lies at a depth of 0.0 Å for W and 0.8 Å for Zr", "bare_work_function_eV": 4.18}, "film": {"formula": "Nb3Au", "space_group": "Pm-3n", "lattice_lengths_A": [5.203, 5.203, 5.203], "face": "(100)", "cells_in_the_ending": 1, "outer_planes_before_relaxing": "Nb, Nb₂Au at 1.3 Å, Nb at 2.6 Å", "on_the_relaxed_bare_face": "each element's outermost atom lies at a depth of 0.0 Å for Nb and 0.9 Å for Au", "note": "The lattice lengths are the unstrained crystal's, and the bare levels the strained film's.", "bare_work_function_eV": 3.99}, "fit": "1 cell of Nb₃Au(100) on 1 of ZrW₂(100), with [010] along [011], in 28.9 Å² and 41 atoms; the film is strained by +3.4% and +3.4% in the plane and −2.1% along its normal", "values": {"work_of_separation_J_per_m2": 6.39, "shortest_distance_across_A": 2.75, "contact_potential_eV": -0.19}, "standard_errors": {}, "definitions": {"work_of_separation_J_per_m2": "The energy to part the interface into two relaxed slabs, with the film still strained.", "shortest_distance_across_A": "The shortest distance between an atom of the substrate and one of the film.", "contact_potential_eV": "The film's work function less the substrate's, on the bare faces that join."}, "search": ["the learned potential PET-MAD, with D3's dispersion, relaxed 64 placings of 4 pairs of endings, and has a work of separation of 6.48 J/m² for this one", "ZrW₂ ends, before relaxing and in one cell of its face, in W₂, Zr at 1.0 Å, W₂ at 1.9 Å, Zr at 2.9 Å", "Nb₃Au ends, before relaxing and in one cell of its face, in Nb, Nb₂Au at 1.3 Å, Nb at 2.6 Å"], "other_endings": ["in the same DFT with ZrW₂ ending in Zr, W₂ at 1.0 Å, Zr at 1.9 Å, W₂ at 2.9 Å and Nb₃Au ending in Nb₂Au, Nb at 1.3 Å, Nb₂Au at 2.6 Å, which ranks 0.82 J/m² behind: contact potential +0.80 eV and work of separation 5.54 J/m², with a bare work function of 3.66 eV for ZrW₂, a bare work function of 4.46 eV for Nb₃Au and Au–W nearest across (its joined cell's furthest atom, of Zr, moved 0.13 Å)", "in the same DFT with Nb₃Au ending in Nb₂Au, Nb at 1.3 Å, Nb₂Au at 2.6 Å, which ranks 1.10 J/m² behind: contact potential +0.28 eV and work of separation 5.27 J/m², with a bare work function of 4.46 eV for Nb₃Au and Nb–W nearest across (its joined cell's furthest atom, of Nb, moved 1.41 Å; less sure, for a rearranged joined cell)"], "bonding": "shortest distance across 2.75 Å (Au–W, the film's atom first); contacts within 1.17 times their covalent radii and 0.7 Å of both atoms' shortest: Au–W 6.9 per nm² at 2.75 Å, Nb–W 34.6 per nm² at 2.85–3.13 Å, Nb–Zr 13.8 per nm² at 3.18–3.31 Å", "structure": {"cell_A": [[5.379, 0.0, 0.0], [0.0, 5.379, 0.0], [0.0, 0.0, 38.4]], "symbols": "Zr W W Zr W W Zr W W Zr W W Zr W W Zr W W Zr W W Nb Nb Au Nb Nb Nb Au Nb Nb Nb Au Nb Nb Nb Au Nb Nb Nb Au Nb", "substrate_atoms": 21, "positions_from_the_learned_potential_A": [[0.01, 2.69, 7.01], [2.7, 1.33, 7.78], [2.7, 4.05, 7.77], [0.01, 5.37, 8.68], [1.35, 2.69, 9.62], [4.04, 2.69, 9.62], [2.69, 5.38, 10.56], [0.0, 4.04, 11.52], [0.0, 1.34, 11.52], [2.69, 2.69, 12.48], [4.03, 0.0, 13.43], [1.34, 0.0, 13.43], [5.38, 2.69, 14.38], [2.69, 1.34, 15.33], [2.69, 4.04, 15.33], [5.38, 5.38, 16.28], [1.35, 2.69, 17.23], [4.03, 2.69, 17.23], [2.68, 5.38, 18.22], [5.37, 4.07, 19.1], [5.38, 1.31, 19.1], [1.4, 0.02, 31.3], [3.98, 0.03, 31.31], [5.36, 2.72, 31.39], [2.68, 2.73, 30.31], [5.38, 1.36, 28.93], [5.37, 4.09, 28.93], [2.69, 0.04, 28.86], [2.69, 2.72, 27.72], [1.33, 0.02, 26.39], [4.05, 0.02, 26.39], [0.0, 2.71, 26.39], [2.69, 2.69, 25.11], [0.01, 1.35, 23.91], [0.0, 4.06, 23.91], [2.69, 0.01, 23.82], [2.69, 2.7, 22.53], [1.36, 0.0, 21.24], [4.01, 0.0, 21.23], [0.01, 2.69, 21.48], [2.69, 2.69, 19.87]], "relaxed_positions_A": [[0.01, 2.69, 7.01], [2.7, 1.33, 7.78], [2.7, 4.05, 7.77], [0.01, 5.37, 8.68], [1.35, 2.69, 9.62], [4.04, 2.69, 9.62], [2.69, 5.38, 10.56], [0.0, 4.04, 11.52], [0.0, 1.34, 11.52], [2.69, 2.69, 12.48], [4.03, 0.0, 13.43], [1.34, 0.0, 13.43], [5.38, 2.69, 14.38], [2.69, 1.35, 15.33], [2.69, 4.03, 15.33], [5.38, 5.38, 16.28], [1.34, 2.69, 17.23], [4.04, 2.69, 17.23], [2.69, 5.38, 18.2], [5.38, 4.07, 19.09], [5.38, 1.32, 19.09], [1.4, -0.0, 31.33], [3.97, 0.01, 31.34], [5.35, 2.7, 31.42], [2.68, 2.71, 30.34], [5.37, 1.34, 28.96], [5.37, 4.06, 28.96], [2.68, 0.02, 28.89], [2.69, 2.7, 27.75], [1.33, -0.0, 26.42], [4.05, 0.0, 26.42], [-0.0, 2.69, 26.42], [2.69, 2.69, 25.16], [0.0, 1.33, 23.92], [-0.0, 4.05, 23.92], [2.69, 0.0, 23.85], [2.69, 2.7, 22.59], [1.35, 0.0, 21.23], [4.03, 0.0, 21.23], [0.0, 2.69, 21.47], [2.69, 2.69, 19.89]], "largest_force_eV_per_A": 0.019}, "run_times": ["structure search with the learned potential PET-MAD and D3 (41 atoms): 210 s on 16 vCPUs (AMD EPYC).", "r²SCAN+rVV10 relaxation of a slab in our DFT code, 7 runs (20 to 41 atoms): 38 to 194 s each on 16 vCPUs (AMD EPYC).", "r²SCAN+rVV10 single point of a slab in our DFT code, 7 runs (20 to 41 atoms): 20 to 132 s each on 16 vCPUs (AMD EPYC)."]}